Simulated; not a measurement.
{"property": "adsorption energy", "adsorbate": "Zr(NEtMe)4", "adsorbate_name": "tetrakis(ethylmethylamido)zirconium", "adsorbate_formula": "C12H32N4Zr", "surface": "bare α-Al₂O₃(0001)", "series": ["Adsorption of compounds of Zr on bare α-Al₂O₃(0001), changing the ligands", "Adsorption of Zr(NEtMe)4 on bare oxides, changing the oxide", "Adsorption of Zr(NEtMe)4 on α-Al₂O₃(0001), changing how the surface is ended"], "definition": "The energy of the slab with one adsorbate, less those of the relaxed clean slab and the free adsorbate, so that a negative one means binding. It has no zero-point, thermal or spin–orbit term.", "method": "Plane-wave PAW DFT, with a dipole correction and Gaussian smearing of 0.01 eV, extrapolated to none. r²SCAN+rVV10 relaxed the slabs at a cutoff of 570 eV with the Γ point. rev-vdW-DF2, RPBE-D3, HSE06-D3 and ωB97M-V are self-consistent single points on those structures, at 510 eV (570 for ωB97M-V). D3 is the dftd3 library's, with zero damping for RPBE and Becke–Johnson damping for HSE06. The free adsorbate is in a box, at Γ, relaxed from a conformer that the learned potential OrbMol chose. The DFT code's cutoffs are the middle of a smooth edge, and its single points have its search for lower electronic states. The slab's runs have no spin, and that with the adsorbate was tested for a magnetic state.", "slab": "The slab was cut from the bulk crystal, with 4 Al–O₃–Al layers, of which the lowest is held. Its back is bare and relaxed. Its cell has 56 Al and 84 O, and one adsorbate on one side, which is 0.73 per nm².", "search": "The learned potential PET-MAD with D3 and another learned potential proposed poses from 240 starts and 48 further moves. DFT took a few steps in 8 trials, and went on to relax 2. The search was for the whole molecule, and didn't look for its reactions, whose products may lie much lower. Starts were put in contact, so a barrier may lie between the gas and a structure here.", "known_errors": "Against 25 measured energies of small molecules on bare MgO, TiO₂ and ZnO, r²SCAN+rVV10 passed our check. It missed them by 0.12 eV on average (20% of their mean), always binding too strongly, and changes between like cases by 0.08 eV (23%). The other methods' errors in the energies were 9% in rev-vdW-DF2, 17% in RPBE-D3, 24% in HSE06-D3 and 19% in ωB97M-V. None of those adsorbates had Zr, so this case counts as unchecked. In 76 adsorptions of molecules on silicon and, less often, its oxide and nitride, mostly weak ones, the mean differences from our values corrected to CCSD(T) were 8% (0.05 eV) for r²SCAN+rVV10, 10% for rev-vdW-DF2, 12% for ωB97M-V, 15% for RPBE-D3 and 17% for HSE06-D3. In 70 random cases, two searches that were at least as thorough as this one differed by over 0.05 eV in five (by up to 1.2 eV, or about 50%), and in a sixth only one of them found a minimum with the molecule whole. So a lower structure is missed in a few per cent or more. In 25 cases, 1.3 to 2 times the area moved the energy by 0.02 eV on average (1%), and 0.19 at most. In 27 cases on nine crystalline faces, a slab half as thick again moved it by 0.01 eV on average (1%) and 0.08 at most, but on rutile TiO₂(110) the thickness moved it by up to 0.3 eV (12%).", "adsorption_energy_eV": {"r²SCAN+rVV10": -6.32, "rev-vdW-DF2": -5.68, "RPBE-D3": -5.71, "HSE06-D3": -6.66, "ωB97M-V": -6.61}, "agreement": "The 5 functionals agree on the sign. They span 0.98 eV, or 16% of r²SCAN+rVV10's value.", "log10_of_the_desorption_rate_per_s": {"about": "Only an estimate, which takes the binding energy for the barrier. Its prefactor of 1e16 per second is assumed, and could be off by two or three powers of ten. Each 0.1 eV of error in the energy is about another, and r²SCAN+rVV10 mostly binds too strongly, so the true rate is probably higher, and may lie outside the range. A reaction may come first.", "150 °C": {"r²SCAN+rVV10": -59, "range_over_the_functionals": [-63, -52]}, "300 °C": {"r²SCAN+rVV10": -40, "range_over_the_functionals": [-43, -34]}}, "in_r²SCAN+rVV10": {"geometry": {"about": "A bond here is a distance within 0.4 Å of the sum of two covalent radii, or 0.3 Å with H.", "binding": "3 of its N are each bonded to 1 Al of the surface; its Zr is bonded to 3 O of the surface.", "bonds_to_the_surface": {"adsorbate N (which had bonds to 2 C and 1 Zr) to surface Al (which had bonds to 3 O)": {"ang": [1.89, 1.89, 1.9], "bond_index_ICOBI": [0.52, 0.51, 0.49]}, "adsorbate Zr (which had bonds to 4 N) to surface O (which had bonds to 3 Al)": {"ang": [2.39, 2.4, 2.42], "bond_index_ICOBI": [0.29, 0.33, 0.28]}}, "height_of_its_lowest_Zr_over_the_outermost_Al_and_O_ang": 1.95, "its_most_changed_bonds_free_and_adsorbed_ang": {"Zr–N": [[2.063, 2.376], [2.072, 2.362], [2.054, 2.312], [2.076, 2.115]], "C–N": [[1.446, 1.492], [1.449, 1.49], [1.449, 1.488], [1.45, 1.487]], "C–H": [[1.103, 1.084], [1.104, 1.089], [1.101, 1.088], [1.104, 1.093]]}, "largest_move_in_the_slab_but_for_H_ang": {"Al": 0.34}, "shortest_distance_to_its_periodic_images_ang": 3.81}, "parts_of_the_energy_eV": {"straining_the_slab": 1.55, "straining_the_adsorbate": 3.95, "between_its_periodic_images_without_the_slab": -0.04, "joining_the_two_in_those_shapes": -11.78}, "rVV10's_term_within_the_whole_eV": -1.25, "bader_charges_e": {"net_on_the_adsorbate's_atoms": -0.14, "at_its_closest_bonds_before_and_after": {"adsorbate N (which had bonds to 2 C and 1 Zr)": [-1.26, -1.4], "surface Al (which had bonds to 3 O)": [2.55, 2.56], "adsorbate Zr (which had bonds to 4 N)": [2.37, 2.5], "surface O (which had bonds to 3 Al)": [-1.71, -1.67]}}, "dipole_of_the_free_adsorbate_debye": 0.41, "shift_of_the_vacuum_level_on_adsorption_eV": -0.73, "other_relaxed_structures": [{"binding": "3 of its N are each bonded to 1 Al of the surface; its Zr is bonded to 3 O of the surface.", "closest_bonds": ["adsorbate N (which had bonds to 2 C and 1 Zr) to surface Al (which had bonds to 3 O), 1.89 Å", "adsorbate N (which had bonds to 2 C and 1 Zr) to surface Al (which had bonds to 3 O), 1.89 Å"], "energy_from_the_same_zero_eV": -6.27}], "structure": {"about": "In Å, from the slab's nearest atom, with z along the outward normal.", "cell_ang": [[12.576, 0.0, 0.0], [-6.288, 10.891, 0.0], [0.0, 0.0, 31.0]], "adsorbate": ["Zr -2.70 -0.57 1.54", "C -4.65 3.46 2.70", "C -3.80 2.20 2.62", "N -4.39 1.08 1.84", "C -5.75 0.75 2.32", "H -4.88 3.85 1.71", "H -5.59 3.27 3.24", "H -4.10 4.22 3.25", "H -3.57 1.84 3.63", "H -2.84 2.46 2.15", "H -6.04 -0.25 1.97", "H -5.81 0.79 3.41", "H -6.50 1.43 1.90", "C 1.24 1.60 2.79", "C -0.22 1.34 2.45", "N -0.49 0.01 1.83", "C 0.24 -1.17 2.38", "H 1.89 1.38 1.93", "H 1.58 1.01 3.65", "H 1.37 2.65 3.03", "H -0.84 1.51 3.33", "H -0.52 2.08 1.70", "H -0.27 -1.63 3.23", "H 1.25 -0.90 2.68", "H 0.34 -1.92 1.59", "C -1.93 0.96 5.65", "C -1.64 -0.24 4.75", "N -2.57 -0.45 3.64", "C -3.86 -0.78 4.22", "H -2.91 0.89 6.14", "H -1.90 1.90 5.10", "H -1.18 1.01 6.44", "H -0.62 -0.13 4.38", "H -1.64 -1.14 5.39", "H -4.59 -1.05 3.46", "H -4.29 0.05 4.78", "H -3.78 -1.64 4.91", "C -2.11 -3.83 3.87", "C -2.25 -3.74 2.36", "N -3.31 -2.83 1.85", "C -4.63 -3.23 2.41", "H -1.26 -4.47 4.12", "H -2.99 -4.26 4.34", "H -1.93 -2.84 4.31", "H -2.42 -4.75 1.95", "H -1.30 -3.42 1.91", "H -4.69 -3.10 3.49", "H -4.83 -4.28 2.18", "H -5.42 -2.64 1.93"], "nearest_atoms_of_the_slab": ["Al 0.00 0.00 0.00", "Al -4.51 1.52 0.01", "Al -3.57 -3.16 -0.01", "O -0.27 1.60 -0.56", "O -4.75 3.14 -0.51", "O 0.59 -3.03 -0.46", "O -3.85 -1.44 -0.38", "O -1.36 -1.10 -0.38", "O -2.89 0.89 -0.38", "O 2.29 2.02 -0.47", "O -2.05 -3.72 -0.56", "O -5.76 0.49 -0.56", "O -6.49 -2.15 -0.45", "O -4.86 -4.18 -0.50", "O 1.53 -0.60 -0.49", "O -7.40 2.49 -0.46", "O -2.97 -6.14 -0.46", "O -2.19 3.54 -0.46", "O -3.81 5.59 -0.46", "O -6.69 5.12 -0.48", "O 0.68 4.05 -0.48", "Al -5.39 6.20 -0.47", "Al -2.70 -0.54 -1.72", "Al -0.92 -2.61 -1.35", "Al -1.80 2.02 -1.35", "O -8.37 0.08 -0.48", "Al -0.90 4.64 -0.45", "Al -6.27 3.58 -1.34"]}}, "orbital_levels_from_the_vacuum_eV": {"about": "A thin slab's edges differ from a thick crystal's, and may be those of either face. An empty level within 1.2 eV of the vacuum is left out.", "r²SCAN+rVV10": {"clean_slab_over_the_whole_zone": {"highest_filled": -6.63, "lowest_empty": -1.29}, "free_adsorbate": {"highest_filled": -4.65}, "with_the_adsorbate_on_the_mesh": {"highest_filled": -4.86, "lowest_empty": -1.74, "shares_of_those_on_the_adsorbate": [0.98, 0.94]}}, "HSE06": {"clean_slab_over_the_whole_zone": {"highest_filled": -7.37}, "free_adsorbate": {"highest_filled": -5.28}, "with_the_adsorbate_on_the_mesh": {"highest_filled": -5.45, "lowest_empty": -1.34, "shares_of_those_on_the_adsorbate": [0.98, 0.94]}}}, "runs_below": "They are those on the slab with its adsorbate, and any that ran out of memory. The references' had like inputs, and are left out with their warnings. The first steps were stopped after six on purpose, which the DFT code can call a failure.", "run_times": ["relaxations with a learned potential, and not DFT (189 atoms): 84 s on one shared H100.", "search for poses with the learned potential PET-MAD-S 1.6.0 and D3 (189 atoms): 3,994 s on 16 vCPUs (AMD EPYC).", "r²SCAN+rVV10 first steps from several poses in the DFT code, 2 runs (189 atoms): 611 to 652 s each on 8 vCPUs (AMD EPYC).", "r²SCAN+rVV10 relaxation, 2 runs (189 atoms): 256 to 438 s each on 8 vCPUs (AMD EPYC).", "run in the DFT code that needed more memory, 2 runs: 194 to 204 s each on 8 vCPUs (AMD EPYC).", "r²SCAN+rVV10 single point, 2 runs (189 atoms): 174 to 221 s each on 16 vCPUs (AMD EPYC).", "rev-vdW-DF2 and RPBE single points (189 atoms): 70 s on 8 vCPUs (AMD EPYC).", "HSE06 single point (189 atoms): 14 s on one H200.", "ωB97M-V single point (189 atoms): 28 s on one H200."]}